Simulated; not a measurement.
{"series": "Splitting the dimer of M(OMe), in the gas", "what_changes": "the central atom, M", "about": "These values are gathered from the members' own records, and the series may have further members that aren't given here. A pair of members is compared in the methods that have both. The methods disagree on it if two put it in opposite orders, each by more than any stated margin, and it's otherwise too close to tell if one is within that margin. Signs are counted likewise. A percentage is null where the mean size is within the margin. Agreement between methods doesn't show that they're right.", "quantities": [{"quantity": "the reaction's enthalpy at 298 K, in kJ/mol", "methods_and_checks": ["Single points, in Gaussian bases, on PBE0-D3(BJ) structures, with shared vibrational and spin–orbit terms. CCSD(T) is in a triple-zeta basis, with MP2's correction to quadruple zeta. A member may never have been made. The check that follows covers only the members that are marked as within it. On 20 measured enthalpies of splitting dimers (halides of Li, Na, K, Al, Ga, In, Sn and Fe, and Al2Me6), ωB97M-V is off by a mean of 5 kJ/mol (3.1%), and passes the marks that were set beforehand."], "members": [{"member": "Li(OMe)", "note": "The dimer is bridged by 2 OMe.", "ωB97M-V": 234.1, "PBE0-D3(BJ)": 237.8, "r²SCAN-D4": 234.4, "ωB97M(2)": 235.3, "CCSD(T)": 239.8}, {"member": "Cu(OMe)", "note": "The dimer is bridged by 1 OMe. ωB97M-V's reaction energy is 33 kJ/mol below CCSD(T)'s 231 (both electronic), so the main value is unsure. CCSD(T) is unsure for Cu(OMe), whose T1 diagnostic is 0.041.", "ωB97M-V": 190.6, "PBE0-D3(BJ)": 195.3, "r²SCAN-D4": 222.0, "ωB97M(2)": 215.7, "CCSD(T)": 223.9}, {"member": "Ag(OMe)", "note": "The dimer is bridged by 2 OMe.", "ωB97M-V": 181.3, "PBE0-D3(BJ)": 162.9, "r²SCAN-D4": 164.8, "ωB97M(2)": 182.6, "CCSD(T)": 178.1}, {"member": "Ga(OMe)", "note": "The dimer is bridged by 2 OMe.", "ωB97M-V": 122.4, "PBE0-D3(BJ)": 119.9, "r²SCAN-D4": 126.2, "ωB97M(2)": 123.7, "CCSD(T)": 126.7}, {"member": "In(OMe)", "note": "The dimer is bridged by 2 OMe.", "ωB97M-V": 157.3, "PBE0-D3(BJ)": 149.4, "r²SCAN-D4": 158.3, "ωB97M(2)": 158.4, "CCSD(T)": 160.4}], "agreement": {"margin": 4.0, "all methods": {"on_each_member's_sign": {"agree": 5, "disagree": 0}, "on_each_pair's_order": {"agree": 10, "disagree": 0}}, "PBE0-D3(BJ) against ωB97M-V": {"on_each_member's_sign": {"agree": 5, "disagree": 0}, "on_each_pair's_order": {"agree": 10, "disagree": 0}, "mean_difference": -4.08, "mean_absolute_difference_as_percent_of_the_mean_size": 4.2, "mean_absolute_difference_in_changes_between_members_as_percent_of_their_mean_size": 22.5}, "r²SCAN-D4 against ωB97M-V": {"on_each_member's_sign": {"agree": 5, "disagree": 0}, "on_each_pair's_order": {"agree": 10, "disagree": 0}, "mean_difference": 4.0, "mean_absolute_difference_as_percent_of_the_mean_size": 6.0, "mean_absolute_difference_in_changes_between_members_as_percent_of_their_mean_size": 38.7}, "ωB97M(2) against ωB97M-V": {"on_each_member's_sign": {"agree": 5, "disagree": 0}, "on_each_pair's_order": {"agree": 10, "disagree": 0}, "mean_difference": 6.0, "mean_absolute_difference_as_percent_of_the_mean_size": 3.4, "mean_absolute_difference_in_changes_between_members_as_percent_of_their_mean_size": 18.7}, "CCSD(T) against ωB97M-V": {"on_each_member's_sign": {"agree": 5, "disagree": 0}, "on_each_pair's_order": {"agree": 10, "disagree": 0}, "mean_difference": 8.64, "mean_absolute_difference_as_percent_of_the_mean_size": 5.6, "mean_absolute_difference_in_changes_between_members_as_percent_of_their_mean_size": 29.5}}}]}